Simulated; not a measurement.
{"formula": "CsTmCoS3", "space_group": "Cmcm", "property": "band gap", "method": {"name": "HSE06, without phonons or spin–orbit coupling", "program": "our DFT code", "known_error": "In our tests on 44 magnetic insulators of 3d metals, HSE06 missed the measured gap, mostly an edge of absorption, by 0.7 eV on average, and was usually too wide."}, "notes": ["Whether the gap is direct is judged in the zone of the magnetic cell, which is twice as large as the crystal's primitive cell and folds its bands.", "Real 4f levels can lie within the gap, and absorb light below it.", "HSE06 can open a false gap in a magnetic chalcogenide, pnictide or intermetallic compound of V, Cr, Fe, Co or Ni that is really a metal, or make a real gap far too wide: in one of our tests three times the measured one.", "The remaining notes are on the crystal's structure and ground state.", "Tm is calculated as trivalent, with its 4f electrons held in the core, so their moment and levels are left out. Its PAW file is pslibrary's, regenerated with an added f projector that was set by agreement with VASP.", "Tm's empty 4f level may really lie below the conduction band, and narrow the gap.", "r²SCAN+rVV10 can choose the wrong magnetic order, or give one to a crystal that really has none."], "structure": {"cell": {"a": 3.904, "b": 15.266, "c": 10.306}, "sites": [["Cs", "4c", 0, 0.2615, 0.25], ["Tm", "4a", 0, 0, 0], ["Co", "4c", 0, 0.5359, 0.25], ["S", "4c", 0, 0.951, 0.25], ["S", "8f", 0, 0.3862, 0.562]], "relaxed_in": "r²SCAN+rVV10", "starting_structure": "a calculated one from the Materials Project"}, "values": {"band_gap_eV": 2.49, "gap_type": "indirect", "least_direct_gap_eV": 2.54}, "ground_state": {"method": "r²SCAN+rVV10", "program": "our DFT code", "energy_above_hull_meV_per_atom": 0, "band_gap_eV": 1.01, "magnetic_order_without_4f_moments": "antiferromagnetic"}, "run_times": {"this_property": ["Our DFT code, HSE06 single point with band energies (24 atoms, 12 k-points, bands at 8 k-points, spin-polarised): 9.8 min on 32 vCPUs (AMD EPYC)."]}}